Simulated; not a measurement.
{"step": "Al(CH2CHCH2)(N(CH3)2)2* → Al(N(CH3)2)2* + CH2CHCH2*", "face": "CoAl(110)", "about": "Part of a network of reactions for the thermal atomic layer deposition of CoAl on itself. The slab was cut from the crystal at rev-vdW-DF2's lattice (a = 2.839 Å), and is 6.2 Å thick, with its lowest 50% of atoms held and Al and Co outermost. It's the face that NiAl and RhAl have lowest in rev-vdW-DF2, and its surface energy is 5% above that of CoAl's own lowest, (210), at the middle of the film's range of chemical potentials. In rev-vdW-DF2's tests of this slab with Cl, CO and an adatom, a finer k-mesh than the energies' moved an energy of adsorption by up to 0.02 eV (0.8%), a wider cell (where the site was the same) by 0.006 eV (0.3%), and more held layers by 0.04 eV (1.9%), where the percentages are of those energies' mean size. The clean slab has no moment in rev-vdW-DF2, but r²SCAN+rVV10 has a magnetic state that is 41 meV an atom lower, which isn't used.", "method": "Plane-wave PAW DFT in our DFT code. rev-vdW-DF2 made the structures and vibrations, from starts that learned potentials proposed, and r²SCAN+rVV10, optB88-vdW and RPBE are single points on those structures. optB88-vdW is close kin to rev-vdW-DF2, so their agreement shows little, and RPBE has no dispersion, so it binds large fragments too weakly. A star marks what is adsorbed. Each fragment is alone in its cell on a clean face, where a film that grows is crowded and rough. Energies are electronic, with no zero-point energy unless they say so. The slab is Al56Co56, with its lowest 56 atoms held, in a cell of 1.60 nm² by 25 Å, with a dipole correction. Its k-mesh is 2×2 shifted for structures and 2×2 shifted for energies, which are extrapolated from a Gaussian smearing of 0.2 eV. Each energy had a search for lower electronic states. rev-vdW-DF2's also tested for a magnet, and the other methods have spin only where it found one. Wavenumbers are with the slab held still, so by the reduced mass the stretch of a bond to one of its atoms is too low, by up to about half where that atom is much the lighter. Reactants and products are each at their lowest found, and apart, from runs that aren't among those timed here. Free molecules and solids were relaxed in rev-vdW-DF2 too, in cells and meshes of their own, and each method has one cutoff for them and the slab. Atoms count as bonded within 1.22 times the sum of their covalent radii plus 0.1 Å, and hollows of different stacking aren't told apart.", "search": "The learned potential PET-MAD began 32 scans, and refined the lowest, which it also tried at 24 other places. Another learned potential climbed from 32 copies of the lowest tops. DFT tried 3 of the lowest paths, and a lower one may exist. Moves between sites and conformers are taken to be faster than the step. One calculator jumped between all these structures, which is the likely cause of any warning on its trajectory's energy.", "known_errors": ["Against 15 barriers of small molecules on Ru, Rh, Ir and NiAl, derived from measurements (three are those of functionals that match molecular beams, one of them RPBE), the mean absolute error was 0.41 eV (46% of the mean size) in rev-vdW-DF2, 0.50 (55%) in r²SCAN+rVV10, 0.35 (39%) in optB88-vdW and 0.16 (18%) in RPBE. On average rev-vdW-DF2 put the 7 from the gas 0.56 eV (77%) too low, the 5 splittings on the surface 0.29 eV (31%) too low and the 3 recombinations 0.28 eV (22%) too high. In rev-vdW-DF2, 29 differences between them of over 0.2 eV (0.87 on average) were 58% off, and 86% had the right sign. So rev-vdW-DF2 missed our pass mark (0.2 eV and 25%, with differences under 50% off and 85% right in sign). RPBE met it. Trends between faces are barely tested. No measured case had a halogen, a precursor or a large ligand, or was on Mo or a silicide.", "In all 26 whole reactions that were checked against tabulated enthalpies (of metal halides, carbonyls and RuO₄), all four methods put the way from the gaseous precursor to the film too far uphill, by a mean 1.6 to 1.9 eV a molecule (47% to 57% of the mean size). Their spread doesn't show this error, and how it's shared among the steps is unknown.", "A random 162 steps were searched again on PET-MAD alone, about three times as hard and from another seed. In rev-vdW-DF2 its top was over 0.1 eV lower (about 14% of a typical barrier) in 24, and that much higher in 11. Only 10 of the lower ones were converged saddles that lead to the products, and those were at most 0.5 eV lower.", "As a test of the program alone, VASP made r²SCAN+rVV10 single points on the same structures for 1099 steps of smaller fragments without spin. Its barriers differed from our DFT code's by a mean 0.004 eV (0.6% of their mean size), and by at most 0.03."], "outcome": "The top is a saddle that was converged on DFT's forces, with a negative curvature along its mode. DFT relaxations from its two sides gave the structures before and after it. Those could stop at 0.05 eV/Å, so either may be a shelf and no true minimum.", "top_above_the_reactants_eV": {"rev-vdW-DF2": 0.5, "r²SCAN+rVV10": 0.2, "optB88-vdW": 0.59, "RPBE": 0.47, "range": "0.39 eV, 89% of their mean size (0.39 eV without RPBE)"}, "top_above_the_free_molecule_eV": {"rev-vdW-DF2": -2.89, "r²SCAN+rVV10": -3.42, "optB88-vdW": -2.74, "RPBE": -0.69, "range": "2.73 eV, 112% of their mean size (0.68 eV without RPBE)", "signs": "agree"}, "reaction_energy_eV": {"rev-vdW-DF2": -0.18, "r²SCAN+rVV10": -0.21, "optB88-vdW": -0.12, "RPBE": -0.36, "range": "0.24 eV, 110% of their mean size (0.09 eV without RPBE)", "signs": "agree"}, "rates": {"about": "By transition-state theory, at kT/h over the highest in free energy of the top and the two sides, with no tunnelling, diffusion or count of equivalent paths. Where two fragments meet, a constant is per site, and is to be multiplied by both coverages. The adsorbate's atoms vibrate harmonically on a rigid slab, with imaginary modes and those under 50 cm⁻¹ raised to that, which understates the entropy of what is loosely bound.", "°C": [200, 300, 400], "forward": {"rev-vdW-DF2_zero_point_change_to_the_top_eV": -0.03, "rev-vdW-DF2_prefactor_over_the_top_at_300_°C_per_s": "6.0e+13", "log10_rate_constant_per_s": {"rev-vdW-DF2": [8.7, 9.6, 10.3], "r²SCAN+rVV10": [11.9, 12.3, 12.5], "optB88-vdW": [7.7, 8.8, 9.6], "RPBE": [9.0, 9.9, 10.5], "range": [4.2, 3.5, 2.9], "range_without_RPBE": [4.2, 3.5, 2.9]}}, "backward": {"rev-vdW-DF2_zero_point_change_to_the_top_eV": -0.03, "rev-vdW-DF2_prefactor_over_the_top_at_300_°C_per_s": "1.1e+12", "log10_rate_constant_per_s": {"rev-vdW-DF2": [5.1, 6.3, 7.2], "r²SCAN+rVV10": [7.9, 8.7, 9.1], "optB88-vdW": [4.8, 6.1, 6.9], "RPBE": [3.6, 5.1, 6.1], "range": [4.3, 3.6, 3.0], "range_without_RPBE": [3.1, 2.6, 2.2]}}, "from_the_gas": {"about": "Of an ideal gas that is trapped at every collision, and then either leaves or takes this step, on 15 sites a nm².", "collisions_per_site_and_s_at_10_Pa": [6500.0, 5900.0, 5400.0], "log10_chance_per_collision": {"rev-vdW-DF2": [0.0, 0.0, 0.0], "r²SCAN+rVV10": [0.0, 0.0, 0.0], "optB88-vdW": [0.0, 0.0, 0.0], "RPBE": [-1.2, -2.4, -3.2], "range": [1.2, 2.4, 3.2], "range_without_RPBE": [0.0, 0.0, 0.0]}}}, "in_rev-vdW-DF2": {"apart": {"Al(CH2CHCH2)(N(CH3)2)2*": "Al to 2 Al and 1 Co; C to 1 Al and 2 Co; C to 1 Co; N to 1 Al (×2)", "Al(N(CH3)2)2*": "Al to 2 Al and 2 Co; N to 1 Al (×2)", "CH2CHCH2*": "C to 1 Co (×3)"}, "along_the_path": {"before": {"eV_against_the_top_on_the_structures_mesh": -0.07, "parting_Al1–C2_Å": 2.17, "bonded": "Al to 1 Al and 2 Co; C to 1 Al; C to 1 Co (×2); N to 1 Co"}, "top": {"eV_against_the_top_on_the_structures_mesh": 0.0, "parting_Al1–C2_Å": 2.52, "bonded": "Al to 2 Al and 2 Co; C to 1 Al; C to 1 Co (×2); N to 1 Co"}, "after": {"eV_against_the_top_on_the_structures_mesh": -0.37, "parting_Al1–C2_Å": 3.43, "bonded": "Al to 2 Al and 2 Co; C to 1 Al and 1 Co (×2); C to 1 Co; N to 1 Co"}}, "at_the_top": {"bonds_to_the_slab_Å": {"Al1–Co(s)": [2.35, 2.72], "Al1–Al(s)": [2.64, 3.11], "C2–Al(s)": [2.15], "C5–Co(s)": [2.05], "C7–Co(s)": [2.07], "N14–Co(s)": [2.12]}, "own_bonds_Å": {"Al1–C2": 2.52, "C2–C5": 1.49, "C5–C7": 1.43, "Al1–N14": 1.93, "C10–N14": 1.47, "N14–C15": 1.48, "Al1–N23": 1.81, "C19–N23": 1.45, "N23–C24": 1.45}, "bader_charge_e": -0.38, "bader_charges_e": {"Al1": 2.15, "C2": -0.64, "C5": -0.16, "C7": -0.27, "C10": 0.31, "N14": -1.26, "C15": 0.29, "C19": 0.35, "N23": -1.39, "C24": 0.35}, "work_function_eV": {"clean": 5.01, "with_it": 4.34}, "d_band_centre_of_the_bonded_atoms_when_clean_eV": -0.72, "largest_move_of_a_slab_atom_Å": 0.24, "wavenumbers_cm-1": "133i 51 66 78 91 107 111 132 180 186 199 204 228 233 242 272 286 301 311 339 360 371 392 456 466 482 521 532 621 758 896 900 909 950 966 967 1005 1020 1050 1064 1077 1096 1119 1122 1134 1154 1159 1193 1247 1305 1360 1382 1389 1402 1408 1411 1415 1418 1425 1430 1436 1447 1448 1465 2707 2838 2844 2862 2864 2868 2874 2889 2916 2923 2927 2947 2957 2962 2987 2989 2992", "structure_Å": "Al1 0.00 0.00 1.94; C2 1.08 -2.27 1.99; H3 0.87 -3.37 1.92; H4 0.66 -1.98 2.98; C5 2.54 -2.00 1.86; H6 2.85 -1.03 2.26; C7 3.52 -3.05 1.85; H8 4.51 -2.79 2.24; H9 3.21 -4.04 2.22; C10 -2.07 -2.03 2.79; H11 -3.11 -2.34 2.57; H12 -1.40 -2.83 2.42; H13 -1.96 -1.97 3.89; N14 -1.77 -0.74 2.15; C15 -2.65 0.25 2.82; H16 -3.72 0.03 2.64; H17 -2.45 1.28 2.46; H18 -2.48 0.24 3.91; C19 1.68 1.70 3.59; H20 1.30 2.55 4.19; H21 2.61 1.34 4.08; H22 1.95 2.08 2.59; N23 0.70 0.64 3.48; C24 0.35 0.10 4.78; H25 1.25 -0.30 5.31; H26 -0.09 0.87 5.45; H27 -0.37 -0.72 4.70; Al(s) -1.69 1.67 -0.08; Al(s) 0.63 -1.66 -0.02; Co(s) 0.60 0.81 -0.19; Co(s) -1.77 -0.81 0.04; Co(s) 3.04 -2.48 -0.08"}}, "notes": ["Whatever has over nine atoms other than H is in a wider cell than the rest. Each energy is taken against its own cell's clean slab.", "No barrier was sought between the gas and its adsorbed state."], "doubts": ["Some of these results are doubtful; see the notes after them."], "notes_on_the_results": {"doubts": ["Al(CH2CHCH2)(N(CH3)2)2* had the program's warning on its electronic state: unconfirmed nonmagnetic state."]}, "run_times": ["a search for a fragment's poses with the learned potential PET-MAD (139 atoms): 1,001 s on 16 vCPUs (AMD EPYC).", "a search for a step's saddles with the learned potential PET-MAD (139 atoms): 1,369 s on 16 vCPUs (AMD EPYC).", "rev-vdW-DF2 search for a saddle and its ends in our DFT code, with the learned potential PET-MAD choosing the steps, 2 runs (139 atoms): 475 to 8,568 s each on 16 vCPUs (AMD EPYC, Intel Xeon).", "rev-vdW-DF2 relaxation of a slab in our DFT code (112 atoms): 90 s on 16 vCPUs (AMD EPYC).", "rev-vdW-DF2 single point on a slab in our DFT code, with a search for lower electronic states, 3 runs (112 to 139 atoms): 39 to 2,184 s each on 16 vCPUs (AMD EPYC, Intel Xeon).", "r²SCAN+rVV10 single point on a slab in our DFT code, with a search for lower electronic states, 2 runs (112 to 139 atoms): 189 to 229 s each on 16 vCPUs (AMD EPYC).", "optB88-vdW single point on a slab in our DFT code, with a search for lower electronic states, 2 runs (112 to 139 atoms): 58 to 59 s each on 16 vCPUs (AMD EPYC).", "RPBE single point on a slab in our DFT code, with a search for lower electronic states, 2 runs (112 to 139 atoms): 37 to 43 s each on 16 vCPUs (AMD EPYC).", "searches for saddles and their ends with a learned potential, and not DFT (139 atoms): 33 s on one shared H100.", "rev-vdW-DF2 force constants of an adsorbate by finite differences in our DFT code, 5 runs (139 atoms): 791 to 2,697 s each on 16 vCPUs (AMD EPYC, Intel Xeon)."]}